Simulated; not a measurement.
{"formula": "La6Pt3Te", "space_group": "P2_1/m", "property": "plasma frequency and Fermi velocity", "method": {"name": "r²SCAN", "program": "The DFT code and BoltzTraP2 26.3.1", "known_error": "In our tests on 28 metals, its plasma frequencies missed the measured ones by 13% in the median and were mostly too high, most of all in the magnets Fe and FeSn, at 1.7 and 2.6 times the measured."}, "notes": ["BoltzTraP2 interpolated the bands from 1794 irreducible k-points. The sums over the Fermi surface are at 300 K, without spin–orbit coupling. The plasma frequency is Drude's, unscreened. All electrons are taken to have one mean free path λ, which isn't calculated. Correlations that make electrons heavier are left out."], "structure": {"cell": {"a": 12.337, "b": 4.275, "c": 12.964, "beta": 110.58}, "sites": [["La", "2e", 0.0386, 0.25, 0.3858], ["La", "2e", 0.0841, 0.25, 0.923], ["La", "2e", 0.2591, 0.25, 0.6979], ["La", "2e", 0.4344, 0.25, 0.1224], ["La", "2e", 0.5756, 0.25, 0.4407], ["La", "2e", 0.7604, 0.25, 0.7294], ["Pt", "2e", 0.0873, 0.25, 0.1591], ["Pt", "2e", 0.5071, 0.25, 0.7147], ["Pt", "2e", 0.8287, 0.25, 0.4725], ["Te", "2e", 0.6959, 0.25, 0.0855]], "relaxed_in": "r²SCAN", "starting_structure": "a calculated one from the Alexandria database"}, "values": {"plasma_frequency_eV": 1.56, "rms_fermi_velocity_1e5_m_per_s": 1.79, "resistivity_times_mean_free_path_1e-16_ohm_m2": 39.4, "lowest_plasma_frequency_eV": 1.18, "highest_plasma_frequency_eV": 1.8, "resistivity_times_mean_free_path_along_best_axis_1e-16_ohm_m2": 30.9, "resistivity_times_mean_free_path_along_worst_axis_1e-16_ohm_m2": 63.0}, "ground_state": {"method": "r²SCAN", "program": "dft", "energy_above_hull_meV_per_atom": 49, "magnetic_order": "none"}, "notes_on_the_results": {"notes": ["The plasma frequency is 1.80 eV along b, 1.63 at 4° from a and 1.18 at 4° from the normal to the ab plane, with a root mean square of 1.56. On their own k-mesh, these sums have 0.93 states per eV and atom at the Fermi level.", "The resistivity times λ is 30.9 × 10⁻¹⁶ Ω m² along b, 35.7 at 3° from a and 63.0 at 3° from the normal to the ab plane, with a harmonic mean of 39.4."]}, "run_times": {"this_property": ["r²SCAN single point with band energies, 11 runs (20 atoms, 72 k-points): from 19 s (bands at 39 k-points) to 7.2 min (bands at 598 k-points) on 16 vCPUs, summing to 40 min.", "BoltzTraP2, band interpolation and Boltzmann transport, 5 runs (20 atoms, 14 bands): from 4 s (39 irreducible k-points) to 14 s (1,794 irreducible k-points) on 4 vCPUs, summing to 33 s.", "Together these used 11 vCPU-hours."]}}